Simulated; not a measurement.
{"formula": "ThPb3", "space_group": "Pm-3m", "property": "vacancy", "of": {"defect": "Th vacancy", "charge": 0}, "method": {"name": "r²SCAN supercell, relaxed in a fixed cell", "program": "dft", "known_error": "In 25 pure metals the vacancy's energy was 0.3 eV from the measured one on average and up to 1.1 eV off; no alloy or metallic compound was checked, and of magnetic compounds only two oxides, whose O vacancies were 0.3 and 0.9 eV too high."}, "notes": ["It is in a supercell of 48 atoms that repeats every 12.0 Å.", "Its cell was run without spin, so no moment was looked for.", "In the compound the chemical potential of Th is at most its element's, and wherever it is lower, the vacancy costs less by as much.", "The values leave out spin–orbit coupling."], "caution": "The crystal's structure or ground state is in some doubt; see the notes after the results.", "values": {"formation_energy_with_its_atom_put_in_its_element_eV": 1.48, "the_same_with_no_atom_moved_eV": 1.74, "element_as": "fcc Th (space group Fm-3m)", "change_of_net_moment_muB": null}, "structure": {"cell": {"a": 4.894}, "sites": [["Th", "1a", 0, 0, 0], ["Pb", "3c", 0, 0.5, 0.5]], "relaxed_in": "r²SCAN", "starting_structure": "a measured one from the Crystallography Open Database"}, "ground_state": {"method": "r²SCAN", "program": "dft", "energy_above_hull_meV_per_atom": 0, "magnetic_order": "none"}, "notes_on_the_results": {"notes": ["Relaxing moves the nearest atoms: 12 Pb by 0.11 Å inwards.", "A learned potential (PET-OMat) gave DFT its first guess, and found no other low minimum by pushing the atoms around this vacancy.", "The remaining notes are on the crystal's structure and ground state.", "Spin–orbit coupling takes the ground state's density of states at the Fermi level from 0.76 to 0.95 per eV per atom. So large a change may come from a sharp peak, and is then unreliable."]}, "run_times": {"this_property": ["The learned potential PET-OMat, relaxations of a supercell with a vacancy (47 atoms, 1 defect position): 23 s on 16 vCPUs (AMD EPYC).", "r²SCAN relaxation in a fixed cell, 2 runs (18 k-points): 29 s (48 atoms, 3 steps) and 35 s (47 atoms, 4 steps) on 16 vCPUs (AMD EPYC).", "r²SCAN single point, 2 runs (4 atoms): 7 s (216 k-points) and 19 s (1,500 k-points) on 4 vCPUs (AMD EPYC).", "r²SCAN single point, 2 runs (47 atoms): 36 s (18 k-points) and 83 s (5×5×5 k-mesh) on 16 vCPUs (AMD EPYC).", "Together these used 57 vCPU-minutes.", "Its runs, timed or not, include those on the perfect crystal, but not any shared ones behind its element's energy."]}}